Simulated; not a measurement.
{"formula": "Sc2MgMn", "space_group": "P4/mmm", "property": "optical response and colour of a metal", "method": {"name": "r²SCAN", "program": "dft", "known_error": "In our tests on 21 metals, its reflectance near 633 nm missed the measured one by 4 percentage points in the median, but by 19 to 28 in copper, TiN and AuAl₂, and in an earlier test by 38 in VN."}, "notes": ["The spectrum is that of independent particles, without local fields or spin–orbit coupling. The free electrons' damping isn't calculated, but taken as 0.1 eV. The transitions between bands are smeared by 0.1 eV, and their lifetimes, which would smooth peaks and dips, are left out.", "A reflectance is a flat surface's at normal incidence, and the colour is that of its mirror reflection in daylight. They and ε are means over polarisations. The film is free-standing and has that mean ε, and the sunlight is AM1.5G. The sphere is far smaller than the wavelength, and a value for a range is a mean over photon energy.", "These are the figures of the magnetic order that is given, and can change much with that order. The plasma energy and colour can be far off if the moments are false.", "The lowest plasmon is taken as the first energy at which ε₁ rises through zero with an ε₂ under 2, or under 5 if that zero is sharp. The strongest peak of energy loss can lie far higher. Over 8 eV ε₁ often grazes zero, so the plasmon can be many eV wide, and another zero could have counted. Its energy hasn't been tested against measurement.", "The remaining notes are on the crystal's structure and ground state.", "r²SCAN can give a metal moments that are too large, or that the real one lacks, and can choose the wrong order."], "structure": {"cell": {"a": 3.429, "c": 7.288}, "sites": [["Sc", "2g", 0, 0, 0.2766], ["Mg", "1c", 0.5, 0.5, 0], ["Mn", "1d", 0.5, 0.5, 0.5]], "relaxed_in": "r²SCAN", "starting_structure": "a calculated one from the Alexandria database"}, "values": {"unscreened_plasma_energy_of_free_electrons_eV": 3.63, "least_unscreened_plasma_energy_over_polarisations_eV": 3.16, "polarisation_of_plasmon_and_onset": "across c", "lowest_plasmon_eV": 12.64, "interband_onset_eV": null, "reflectance_percent": {"450 nm": 46, "550 nm": 46, "633 nm": 53, "650 nm": 54}, "permittivity_at_633_nm": {"ε1": -4.1, "ε2": 13}, "interband_ε2": {"0.5 eV": 77, "0.75 eV": 30, "1 eV": 24, "1.25 eV": 15, "1.5 eV": 16, "2 eV": 12, "3 eV": 8.5, "5 eV": 5.7}, "plasmonic_quality_−ε1/ε2_at_633_nm": 0.32, "colour_CIELAB": {"L*": 74, "a*": 3, "b*": 2, "C*": 4}, "sunlight_absorbed_by_an_opaque_piece_percent": 44, "daylight_through_a_10_nm_film_percent": 37, "width_of_hyperbolic_range_eV": 0.0, "absorption_of_a_small_sphere_in_water_um2_per_um3": {"400 to 700 nm": 24, "700 to 1350 nm": 7.9}, "mean_interband_ε2_from_800_to_2500_nm": 28}, "ground_state": {"method": "r²SCAN", "program": "dft", "energy_above_hull_meV_per_atom": 3, "magnetic_order": "ferromagnetic"}, "notes_on_the_results": {"notes": ["The free electrons' plasma energy is 3.63 eV (3.8 across c and 3.2 along c). The plasmon is given for light polarised across c, where the crystal conducts best. That polarisation's ε₁ first rises through zero at 4.55 eV, but with an ε₂ of 5.3 that is too damped to count as a plasmon. The lowest zero that is sharp, or has little loss, is the plasmon at 12.64 eV.", "Up to 8 eV, the mean ε₂ of the transitions between bands has a local peak of 8.0 at 5.8 eV. For light polarised across c, the ε₂ of the transitions between bands is already over 1 at 0.3 eV, the lowest energy that is looked at, so no onset is given. A clear window, in which it stays under 1 just above the plasmon, is looked for only where the plasmon lies under 5 eV.", "At 633 nm, by axis, ε is −2.9 + 11i across c and −6.6 + 18i along c. Depending on the polarisation, it reflects 50% across c and 60% along c, a contrast of 10 points.", "Between 0.5 and 5 eV, a small sphere of it in water absorbs with its most prominent peak at 4.52 eV, where its cross-section for each volume is 71 μm² per μm³ and ε is −2.1 + 5.5i for the polarisation that absorbs most. The sphere's plasmon needs ε₁ near −3.5 and a small ε₂.", "From 5.06 eV to 5.64 eV, ε₁ is negative for one polarisation and positive for another, and that is the widest of several such stretches. But to count as hyperbolic it has to be larger in size than ε₂ in both, and no such range is 0.05 eV wide. Within that stretch it comes nearest at 5.18 eV, where ε is 0.75 + 6.8i across c and −0.64 + 5.9i along c."]}, "run_times": {"this_property": ["r²SCAN single point with independent-particle optics (4 atoms, 3,136 k-points, 1,568-point k-mesh for the optics, 67 bands, k·p interpolation between the k-points, spin-polarised): 37 s on 16 vCPUs (AMD EPYC)."]}}